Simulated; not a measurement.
{"formula": "Zr2Co2Au", "space_group": "P4/mbm", "property": "orbital make-up of the electronic states", "method": {"name": "r²SCAN, with Löwdin's projections of the states", "program": "our DFT code", "known_error": "In our tests on 61 crystals, our DFT code and VASP agreed within 0.05 eV on a centre and 1 point on a share nine times in ten, but another choice of orbitals often changes a share by 10 to 60% of itself, and typically moves a centre by 0.1 eV, or by 0.3 for an early metal's d and 0.7 for a metal's p."}, "notes": ["Our DFT code projects the states on free atoms' orbitals, made orthogonal by Löwdin's method, and our own script averages over energy, so counts and shares are approximate.", "A shell's centre is the mean energy of the middle 80% of its filled states, over all its element's atoms, and its marks are the means around their 10% and 90% points. Its count includes its share of the bonds, so a formally empty shell has one too.", "Energies are from the Fermi level, and states are counted down to −12 eV, or −17 for Zr 4d. A shell may have gaps between its marks, so its centre is a mean and needn't be a level. Weight in a distant band can pull a mark far out, and the centre too.", "Densities of states are of both spins, and are converged to about 5%, except beside narrow peaks and in dips. Those at the Fermi level are averaged over about 0.1 eV, so beside a steep edge they take in its tail.", "The rest of the states lies in shells that aren't named, such as most elements' outer s, or in no orbital, as between the atoms. Most metals' empty p shells aren't projected on, so their neighbours' counts and shares take in part of that weight.", "These states are calculated without spin–orbit coupling, which would split Au 5d.", "The remaining notes are on the crystal's structure and ground state.", "r²SCAN puts the magnetic metals Cr, Fe and Co too low in energy beside many of their compounds, so one that has been made can seem unstable, most of all where that element is among its competing phases.", "r²SCAN can give a metal moments that are too large, or that the real one lacks, and can choose the wrong order."], "values": {"filled_shells": {"Zr 4d": {"electrons_per_atom": 3.2, "centre_eV": -2.37, "lower_mark_eV": -5.2, "upper_mark_eV": -0.4}, "Co 3d": {"electrons_per_atom": 7.8, "centre_eV": -2.2, "lower_mark_eV": -3.7, "upper_mark_eV": -1.0}, "Au 5d": {"electrons_per_atom": 9.5, "centre_eV": -5.12, "lower_mark_eV": -5.7, "upper_mark_eV": -3.4}}, "states_at_the_fermi_level_per_eV_per_atom": 0.62, "mean_states_per_eV_per_atom_in_ranges_from_the_fermi_level": {"−1.5 to 0 eV": 0.95, "−0.3 to 0 eV": 0.64, "0 to 0.3 eV": 0.59, "0 to 1.5 eV": 0.76}, "shares_at_the_fermi_level_percent": {"Zr 4d": 50, "Co 3d": 25, "Au 5d": 3, "the rest": 22}, "states_at_the_fermi_level_per_eV_per_atom_of_its_element": {"Zr 4d": 0.78, "Co 3d": 0.39, "Au 5d": 0.077}}, "structure": {"cell": {"a": 7.044, "c": 3.312}, "sites": [["Zr", "4g", 0.1786, 0.6786, 0], ["Co", "4h", 0.3821, 0.8821, 0.5], ["Au", "2b", 0, 0, 0.5]], "relaxed_in": "r²SCAN", "starting_structure": "a calculated one from the Open Quantum Materials Database"}, "ground_state": {"method": "r²SCAN", "program": "our DFT code", "energy_above_hull_meV_per_atom": 26, "magnetic_order": "antiferromagnetic"}, "notes_on_the_results": {"notes": ["Within 1.5 eV of the Fermi level the density of states, per eV and atom and averaged over about 0.1 eV, is highest (1.72) at −1.35 eV. Within 1.5 eV of the Fermi level it is lowest (0.47) at +0.35 eV."]}, "run_times": {"this_property": ["Our DFT code, r²SCAN single point with density of states (10 atoms, 275 k-points, 2,000-point k-mesh for the density of states, spin-polarised): 70 s on 16 vCPUs (AMD EPYC)."]}}